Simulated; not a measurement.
{"formula": "Ra3MnNb2O9", "space_group": "P-3m1", "property": "band gap", "method": {"name": "HSE06, without phonons or spin–orbit coupling, but for the values that name the coupling", "program": "dft", "known_error": "In our tests on 44 magnetic insulators of 3d metals, HSE06 missed the measured gap, mostly an edge of absorption, by 0.7 eV on average, and was usually too wide."}, "notes": ["Whether the gap is direct is judged in the zone of the magnetic cell, which is twice as large as the crystal's primitive cell and folds its bands.", "Excitations within a partly filled d shell can absorb light far below this gap.", "That is with the moments along c, and is only an estimate, since a magnet's band edges may be other states in the two methods.", "The remaining notes are on the crystal's structure and ground state.", "Nearly all the compounds of Ra from which the hull is built are copies of like elements' compounds, so a missing competing phase is likelier than usual.", "r²SCAN+U can choose the wrong magnetic order, or give one to a crystal that really has none."], "values": {"band_gap_eV": 3.35, "gap_type": "indirect", "least_direct_gap_eV": 3.47, "band_gap_with_spin_orbit_eV": 3.35, "sizes_of_the_largest_moments_within_atomic_spheres_μB": {"Mn": 4.3}}, "structure": {"cell": {"a": 5.907, "c": 7.257}, "sites": [["Ra", "1a", 0, 0, 0], ["Ra", "2d", "1/3", "2/3", 0.3338], ["Mn", "1b", 0, 0, 0.5], ["Nb", "2d", "1/3", "2/3", 0.8259], ["O", "3e", 0.5, 0, 0], ["O", "6i", 0.1755, 0.8245, 0.6806]], "relaxed_in": "r²SCAN+U (U = 1.7 eV on Mn)", "starting_structure": "a guess, made by putting other elements into another crystal's structure, with its cell estimated from like compounds, by learned potentials and a fit to DFT's volumes"}, "ground_state": {"method": "r²SCAN+U", "program": "dft", "energy_above_hull_meV_per_atom": 0, "band_gap_eV": 2.43, "band_gap_with_spin_orbit_eV": 2.43, "magnetic_order": "antiferromagnetic"}, "notes_on_the_results": {"notes": ["Spin–orbit coupling doesn't change the gap in r²SCAN+U on this structure, and so is taken not to change HSE06's."]}, "run_times": {"this_property": ["HSE06 single point with band energies (30 atoms, 12 k-points, bands at 3 k-points, spin-polarised): 93 s on 32 vCPUs (Intel Xeon)."]}}